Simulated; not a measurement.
{"formula": "Sr2GdO4", "space_group": "Pbam", "property": "vacancy", "of": {"defect": "Gd vacancy", "charge": 0}, "method": {"name": "r²SCAN supercell, relaxed in a fixed cell", "program": "dft", "known_error": "In 25 pure metals the vacancy's energy was 0.3 eV from the measured one on average and up to 1.1 eV off; no alloy or metallic compound was checked, and of magnetic compounds only two oxides, whose O vacancies were 0.3 and 0.9 eV too high."}, "notes": ["It is in a ferromagnetic supercell of 56 atoms that repeats every 9.5 Å.", "In the compound the chemical potential of Gd is at most its element's, and wherever it is lower, the vacancy costs less by as much.", "The remaining notes are on the crystal's structure and ground state.", "Without a U, r²SCAN can turn an insulating oxide or halide with moments into a metal.", "r²SCAN can give a metal moments that are too large, or that the real one lacks, and can choose the wrong order."], "values": {"formation_energy_with_its_atom_put_in_its_element_eV": 12.37, "the_same_with_no_atom_moved_eV": 13.84, "element_as": "ferromagnetic hcp Gd (space group P6_3/mmc)", "change_of_net_moment_muB": -8.0}, "structure": {"cell": {"a": 6.186, "b": 10.09, "c": 3.607}, "sites": [["Sr", "4g", 0.0685, 0.3221, 0], ["Gd", "2b", 0, 0, 0.5], ["O", "4g", 0.2278, 0.0477, 0], ["O", "4h", 0.1432, 0.8018, 0.5]], "relaxed_in": "r²SCAN", "starting_structure": "a guess, made by putting other elements into another crystal's structure, and relaxing or resizing it with learned potentials"}, "ground_state": {"method": "r²SCAN", "program": "dft", "energy_above_hull_meV_per_atom": 80, "magnetic_order": "ferromagnetic"}, "notes_on_the_results": {"notes": ["Relaxing moves the nearest atoms: 6 O by between 0.70 Å inwards and 0.36 Å outwards. That counts only the distance from the site, and the whole move is up to 1.75 Å. The distances that shorten by 0.4 Å or more, to under 3.6 Å, are 1 O–O from 3.11 to 1.31 Å, 1 O–Sr from 4.96 to 3.48 Å, 1 O–O from 3.11 to 2.63 Å, 1 O–O from 5.22 to 3.53 Å and 1 O–O from 4.37 to 3.55 Å.", "A learned potential (PET-OMat) gave DFT its first guess. It also pushed the atoms around this vacancy to look for other minima, and the lowest that it reached in that way led DFT to the form that counts. Such a search can miss a still lower one. Also relaxed: the same site from its first guess, 0.71 eV higher (its largest move is O's 0.38 Å). That comparison is only on the relaxation's coarser k-points."]}, "run_times": {"this_property": ["The learned potential PET-OMat, relaxations of a supercell with a vacancy (55 atoms, 1 defect position): 33 s on 16 vCPUs (AMD EPYC).", "r²SCAN relaxation in a fixed cell, 4 runs (3×3×3 k-mesh, spin-polarised): from 87 s (55 atoms, 7 steps) to 3.5 min (55 atoms, 9 steps) on 16 vCPUs (AMD EPYC), summing to 9.8 min.", "r²SCAN single point, 3 runs (spin-polarised): from 26 s (14 atoms, 600 k-points) to 7.8 min (55 atoms, 150 k-points) on 16 vCPUs (AMD EPYC), summing to 9.8 min.", "r²SCAN single point (14 atoms, 108 k-points, spin-polarised): 27 s on 4 vCPUs (AMD EPYC).", "Together these used 5.4 vCPU-hours.", "Its runs, timed or not, include those on the perfect crystal, but not any shared ones behind its element's energy."]}}